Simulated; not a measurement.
{"formula": "CaPd2Zn9", "space_group": "P6/mmm", "property": "relaxed structure and formation energy", "method": {"name": "r²SCAN", "program": "dft", "known_error": "On alloys and other crystals with few anions or none in our tests, it missed measured formation enthalpies by 0.05 eV per atom and volumes by 1.5% on average. Its competing phases and elements may have used any of our builds. Put on one zero, their energies agreed within 0.13 meV per atom in nine of ten, but about one magnetic run in fifty ended in another state."}, "notes": ["A learned potential took the relaxation's first steps, and DFT finished it. No distortion of lower symmetry was looked for, except any that an order of spins or orbitals brings, so the crystal may be unstable against one.", "The hull is built from a list of measured and predicted phases of these elements, in the same method. Most of those were relaxed by a learned potential and then loosely by DFT, which in a few left the potential's cell as it was.", "In our tests the cohesive energies of 22 transition metals missed by 0.4 eV per atom on average, and a compound carries its elements' errors in proportion.", "The states at the Fermi level are averaged over about 0.1 eV.", "A label such as Zn1 counts that element's sites, in the structure's order.", "The formation energy is relative to fcc Ca, fcc Pd (ferromagnetic in r²SCAN, unlike the real metal; the moments lower that metal by about 10 meV per Pd atom) and hcp Zn."], "values": {"formation_energy_eV_per_atom": -0.246, "energy_above_hull_meV_per_atom": 122, "cohesive_energy_eV_per_atom": 2.21, "band_gap_eV": 0.0, "states_at_fermi_level_per_eV_per_atom": 0.33, "unenhanced_sommerfeld_coefficient_mJ_per_K2_per_mol_of_atoms": 0.77, "density_g_per_cm3": 7.32, "volume_Å3_per_atom": 15.92, "magnetic_order": "none", "dimensions_of_bonding": 3, "is_polar": false, "nearest_neighbours_Å": {"Pd–Zn": 2.49, "Ca–Ca": 2.98}, "neighbours": {"Ca": "2 Ca at 2.98 Å and 12 Zn at 3.13 Å", "Pd": "9 Zn (3 at 2.49 and 6 at 2.67 Å) and 2 Pd at 2.98 Å", "Zn1": "2 Pd at 2.49 Å (180° apart) and 10 Zn (8 at 2.79 and 2 at 2.98 Å) [cuboctahedron]", "Zn2": "2 Pd at 2.67 Å, 8 Zn (2 at 2.75, 4 at 2.79 and 2 at 2.98 Å) and 2 Ca at 3.13 Å [anticuboctahedron]"}, "lowest_mixture_of_other_formulas": [{"formula": "Ca2Pd4Zn13", "space_group": "R3m", "share_of_atoms": 0.63, "formation_energy_eV_per_atom": -0.43, "structure_is_from": "our own calculations"}, {"formula": "Ca4Zn51", "space_group": "R-3", "share_of_atoms": 0.234, "formation_energy_eV_per_atom": -0.196, "structure_is_from": "the Materials Project"}, {"formula": "PdZn3", "space_group": "I4/mmm", "share_of_atoms": 0.136, "formation_energy_eV_per_atom": -0.376, "structure_is_from": "the Materials Project"}], "energy_above_that_mixture_meV_per_atom": 122}, "structure": {"cell": {"a": 8.609, "c": 2.976}, "sites": [["Ca", "1a", 0, 0, 0], ["Pd", "2c", "1/3", "2/3", 0], ["Zn", "3f", 0.5, 0, 0], ["Zn", "6m", 0.1844, 0.3688, 0.5]], "relaxed_in": "r²SCAN", "before_relaxation": {"source": "a calculated one from the Alexandria database", "space_group": "P6/mmm", "cell": {"a": 8.663, "c": 3.085}, "sites": [["Ca", "1a", 0, 0, 0], ["Pd", "2c", "1/3", "2/3", 0], ["Zn", "3f", 0.5, 0, 0], ["Zn", "6m", 0.1844, 0.3688, 0.5]]}}, "notes_on_the_results": {"notes": ["Another structure of this formula, one from Alexandria in space group I4_1/amd, lies 107 meV per atom below the crystal. That structure has a formation energy of −0.354 eV per atom and 15.8 Å³ per atom, and is listed with 24 atoms in its primitive cell. On its own mesh of k-points, that structure's gap is zero in r²SCAN.", "No lower state came from starting with parallel or opposed spins."]}, "run_times": {"relaxation_and_ground_state": ["The learned potential PET-MAD, first guess at the structure, which DFT may not use (12 atoms): 13 s on 4 vCPUs (AMD EPYC).", "r²SCAN single point, 7 runs (12 atoms): from 10 s (192 k-points, light settings) to 23 s (612 k-points) on 4 vCPUs (Intel Xeon), summing to 1.9 min.", "r²SCAN single point, 3 runs (24 atoms, 96 k-points, spin-polarised, light settings): 10 to 23 s each on 16 vCPUs (Intel Xeon), summing to 51 s.", "r²SCAN relaxation (12 atoms, 300 k-points, 5 steps): 8 s on 16 vCPUs (Intel Xeon).", "r²SCAN single point with band energies (12 atoms, 325 k-points, bands at 128 k-points): 16 s on 16 vCPUs (Intel Xeon).", "Together these used 29 vCPU-minutes."]}}